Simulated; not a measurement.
{"property": "hyperfine couplings of a paramagnetic defect, as ESR and ENDOR would see them", "host": "monoclinic ZrO₂", "formula": "ZrO2", "defect": "Ge on a site of Zr next to Sc on a site of Zr", "symbol": "Ge_Zr–Sc_Zr", "charge": 0, "spin_S": "1/2", "method": "Every coupling is calculated by DFT, and not measured, in the plane-wave PAW program VASP 6.6.1 (a patched build), with the tensors as in Szász, Hornos, Marsman and Gali (Phys. Rev. B 88, 075202). Each is under its method's name: the screened hybrid HSE06; DD-PBE0, an unscreened hybrid with a share of 1/ε∞ = 0.206 of exact exchange (with ε∞ from r²SCAN in our DFT code); the meta-GGA r²SCAN; or the GGA PBEsol. With less exact exchange a trapped carrier tends to spread further. The cell has 144 sites, on r²SCAN's lattice from our DFT code, with the Γ point alone, a cutoff of 400 eV and the PAW files Ge_d_GW, O, Sc_sv and Zr_sv_GW. The starting structure and the spin came from an earlier search over sites, shapes and spins, in r²SCAN and HSE06 in our DFT code. HSE06 relaxed it at that spin, aiming at forces under 0.05 eV/Å. Each method was then made self-consistent at that one structure and spin, from HSE06's orbitals. The contact term includes VASP's perturbative term for the core's polarisation at O and Sc, which VASP finds with a GGA's potential in every method. It leaves out the frozen core's polarisation at Ge and Zr. The calculation is scalar-relativistic, with no spin–orbit coupling, and so has no g shift and no orbital term. It has no vibrations either. Nuclear spins, moments and abundances are from EasySpin's table, after Stone (IAEA INDC(NDS)-0658 and 0650).", "lab_check": "For nuclei other than transition-metal guests' own, the method passed its check against 73 measured couplings of 45 centres: HSE06's median error in a coupling's size was 7%, with 65 within 30%. DD-PBE0's was 7%, r²SCAN's 10% and PBEsol's 19%. HSE06's median error in 16 measured quadrupole couplings' sizes was 8%, and 58 of 71 centres had the point group of their source's model. Signs weren't checked, and many of the measured values were read from abstracts or from others' tables. Another 8 measured centres have no finished calculation.", "known_error": "In tests in HSE06 on a few centres, the largest coupling of the atom with the most spin changed by up to 7% in a cell twice as large (5 centres, in SiC, AlN, Si₃N₄ and HfO₂), by up to 3% with a higher cutoff and finer grids (9 centres), and by under 1% when relaxed further (10). In the first two of those tests, weaker couplings changed by up to 11% and 6%. All of those were at the Γ point. For five more centres in smaller cells of InGaZnO₄, In₂O₃ and ZnO, three of them at a mean-value point, the higher cutoff and finer grids changed none by over 4%. In narrower gaps the spin reaches further, and the errors are larger: for Se⁺ in Si, in PBEsol, 512 sites on a mesh changed the nearest Si's coupling by about 20%, and a weaker one by over a factor of two. Each PAW file was tested on a few small radicals or free ions, against all-electron X2C in PySCF in the same functional, with the coupling's operator by our own code. Each isotope below has VASP's error in a for the worst test with s-like spin, and for the worst with pure p or d spin, whose a comes from polarisation alone, where there was such a test. Those errors are percentages of the all-electron HSE06 value, and a positive one lies on the side away from zero. With p or d spin, much of r²SCAN's and PBEsol's difference from HSE06 in a is this error in the core's treatment, so b and the atoms' spins compare the functionals more fairly. The field gradients weren't tested in that way. Quadrupole couplings of B, Zn, Ga, Ge and In may be somewhat off. Searching 61 defects again, with three times the random moves, found a lower state at 7 of their 183 stable charges (4%).", "definitions": "Couplings are for H = S·A·I, with the state's whole spin S, and include the sign of the isotope's magnetic moment. The isotropic part a is the contact term. The axial part b is half of the dipolar principal value of largest size, so an axial tensor has a + 2b along its axis and a − b across it. At g = 2, 28.0 MHz splits a line by 1 mT. Vzz is the electric field gradient's principal value of largest size, and η is |Vxx − Vyy|/|Vzz|. In the methods other than HSE06, b and Vzz are from the principal values whose axes lie nearest to HSE06's. An atom's spin is the net spin, in electrons, of all the space that is nearer to it than to any other atom, so a vacancy's is shared among its neighbours. The parts by angular momentum are those within its PAW sphere, which misses much of a diffuse orbital and can take in some of a neighbour's. Places are in Å from the defect's middle. They and the axes are in the Cartesian frame of the primitive cell below. A small v is a vacancy.", "notes": ["The search met a lower state, at this charge or another, in which the host had rearranged further or another defect had formed. That state wasn't taken as a start.", "A small a of Zr is rough, and wasn't used in finding the point group. The couplings were calculated with VASP's fine grid doubled. "], "structure_in_HSE06": {"in_words": "One Ge lies 0.34 Å from a 7-fold site of Zr, with 6 O at 1.86 to 2.02 Å. One Sc lies on a 7-fold site of Zr, with 6 O at 2.05 to 2.28 Å. Those two atoms are 4.24 Å apart.", "atoms_as_element_x_y_z_spin": ["Ge 1.51 1.45 -0.33 -0.01", "Sc -1.51 -1.45 0.33 0.00", "O -0.12 2.34 -0.40 0.01", "O 0.89 0.03 0.71 0.57", "O 0.77 0.62 -1.91 0.01", "O 2.53 2.77 -1.33 0.00", "O 2.23 2.47 1.16 0.00", "O 3.02 0.25 -0.95 0.00", "O -0.20 -2.84 -0.42 0.00", "O -3.00 -2.52 1.34 0.00", "O -0.61 -2.03 2.16 0.00", "O -2.07 0.10 -1.05 0.00", "O -2.58 -2.47 -1.31 0.00", "O -2.51 0.18 1.58 0.00", "O 2.76 -0.05 1.78 0.42"]}, "spin_on_all_atoms_by_element": {"HSE06": {"Ge": -0.01, "O": 1.03, "Sc": 0.0, "Zr": -0.03}, "DD-PBE0": {"Ge": -0.01, "O": 1.03, "Sc": 0.0, "Zr": -0.02}, "r²SCAN": {"Ge": -0.01, "O": 1.03, "Sc": 0.0, "Zr": -0.02}, "PBEsol": {"Ge": 0.0, "O": 1.01, "Sc": 0.01, "Zr": -0.01}}, "isotopes": {"⁷³Ge": {"I": "9/2", "γ/2π_MHz/T": -1.49, "Q_barn": -0.19, "natural_abundance_percent": 7.73, "tests_on_radicals": {"with s-like spin": {"all_electron_a_in_HSE06_MHz": -209, "VASP's_error_percent": {"HSE06": -3, "r²SCAN": -4, "PBEsol": 0}}, "with pure p spin": {"all_electron_a_in_HSE06_MHz": -60.2, "VASP's_error_percent": {"HSE06": -12, "r²SCAN": -18, "PBEsol": 1}}, "VASP's_error_in_b_in_HSE06_percent": -1}}, "⁴⁵Sc": {"I": "7/2", "γ/2π_MHz/T": 10.359, "Q_barn": -0.22, "natural_abundance_percent": 100.0, "tests_on_radicals": {"with pure d spin": {"all_electron_a_in_HSE06_MHz": -230, "VASP's_error_percent": {"HSE06": 3, "r²SCAN": -24, "PBEsol": 4}}, "with s-like spin": {"all_electron_a_in_HSE06_MHz": 1569, "VASP's_error_percent": {"HSE06": -4, "r²SCAN": 1, "PBEsol": -4}}, "VASP's_error_in_b_in_HSE06_percent": 13}}, "¹⁷O": {"I": "5/2", "γ/2π_MHz/T": -5.774, "Q_barn": -0.0256, "natural_abundance_percent": 0.038, "tests_on_radicals": {"with s-like spin": {"all_electron_a_in_HSE06_MHz": -275, "VASP's_error_percent": {"HSE06": 3, "r²SCAN": 15, "PBEsol": 6}}, "with pure p spin": {"all_electron_a_in_HSE06_MHz": -58.8, "VASP's_error_percent": {"HSE06": 5, "r²SCAN": 69, "PBEsol": 19}}, "VASP's_error_in_b_in_HSE06_percent": 2}}, "⁹¹Zr": {"I": "5/2", "γ/2π_MHz/T": -3.975, "Q_barn": -0.176, "natural_abundance_percent": 11.22, "tests_on_radicals": {"with pure d spin": {"all_electron_a_in_HSE06_MHz": 241, "VASP's_error_percent": {"HSE06": 16, "r²SCAN": 58}}, "with s-like spin": {"all_electron_a_in_HSE06_MHz": -255, "VASP's_error_percent": {"HSE06": -12, "r²SCAN": -9, "PBEsol": -10}}, "VASP's_error_in_b_in_HSE06_percent": 0}}}, "about_the_shells": "No symmetry was imposed on the runs. The approximate point group has those of the crystal's operations that keep the nearby atoms within 0.07 Å (0.2 Å in a flexible network, if its bonds match), and the main spins and their couplings within 15%, in HSE06 or on a mesh if one was run. Spins and tensors are averaged over it, since the supercell and its k-point often have less symmetry than the defect. Where they split like nuclei by more than that, the group found is too low. A shell is the nuclei of one element that lie about as far from the defect's middle and whose principal values match within about 5% of the largest, by symmetry or by chance. Its values are their mean, and its place, neighbours and axis are those of one of them. Only the defect's own atoms, those with the most spin and the most strongly coupled are given, and none that lies nearly as close to the defect's image in the next cell. The values are for one frozen structure, whose spin can be gathered on fewer atoms than ESR finds. A real centre that hops or tunnels between like distortions shows their average, and one on another of the host's sites may differ.", "approximate_point_group": "C1", "shells": [{"nucleus": "⁷³Ge", "count": 1, "role": "the defect's own", "place_Å": "1.51 1.45 -0.33", "from_the_nearest_atom_with_the_most_spin_Å": 1.86, "neighbours": "6 O at 1.86 to 2.02 Å", "spin_on_each_atom": {"HSE06": -0.006, "DD-PBE0": -0.006, "r²SCAN": -0.006, "PBEsol": -0.004}, "spin_in_its_sphere_in_HSE06": {"s": -0.003, "p": -0.006}, "isotropic_a_MHz": {"HSE06": 7.75, "DD-PBE0": 7.33, "r²SCAN": 7.7, "PBEsol": 7.03}, "axial_b_MHz": {"HSE06": 0.24, "DD-PBE0": 0.21, "r²SCAN": 0.25, "PBEsol": 0.16}, "principal_values_in_HSE06_MHz": [8.22, 7.57, 7.46], "axis_of_b_in_HSE06": "0.38 0.71 -0.60", "quadrupole_coupling_eQVzz/h_MHz": {"HSE06": 6.46, "DD-PBE0": 6.54, "r²SCAN": 6.76, "PBEsol": 7.33}, "η_in_HSE06": 0.54}, {"nucleus": "⁴⁵Sc", "count": 1, "role": "the defect's own", "place_Å": "-1.51 -1.45 0.33", "from_the_nearest_atom_with_the_most_spin_Å": 2.85, "neighbours": "6 O at 2.05 to 2.28 Å", "spin_on_each_atom": {"HSE06": 0.003, "DD-PBE0": 0.003, "r²SCAN": 0.003, "PBEsol": 0.005}, "spin_in_its_sphere_in_HSE06": {"p": 0.001}, "isotropic_a_MHz": {"HSE06": 0.74, "DD-PBE0": 0.86, "r²SCAN": 0.86, "PBEsol": 1.37}, "core's_part_of_a_in_HSE06_MHz": -0.08, "axial_b_MHz": {"HSE06": 1.38, "DD-PBE0": 1.4, "r²SCAN": 1.49, "PBEsol": 1.52}, "principal_values_in_HSE06_MHz": [3.5, -0.71, -0.56], "axis_of_b_in_HSE06": "0.85 0.51 0.15", "quadrupole_coupling_eQVzz/h_MHz": {"HSE06": -31.4, "DD-PBE0": -31.2, "r²SCAN": -31.4, "PBEsol": -29.8}, "η_in_HSE06": 0.45}, {"nucleus": "¹⁷O", "count": 1, "role": "the one with the most spin in HSE06", "place_Å": "0.89 0.03 0.71", "neighbours": "1 Ge at 1.86 Å and 1 Zr at 2.17 Å", "spin_on_each_atom": {"HSE06": 0.565, "DD-PBE0": 0.555, "r²SCAN": 0.534, "PBEsol": 0.495}, "spin_in_its_sphere_in_HSE06": {"s": 0.011, "p": 0.476}, "isotropic_a_MHz": {"HSE06": -54.4, "DD-PBE0": -49.7, "r²SCAN": -81.7, "PBEsol": -33.8}, "core's_part_of_a_in_HSE06_MHz": 77.7, "axial_b_MHz": {"HSE06": -89.7, "DD-PBE0": -88.0, "r²SCAN": -84.7, "PBEsol": -75.9}, "principal_values_in_HSE06_MHz": [-234, 36.2, 34.4], "axis_of_b_in_HSE06": "0.90 -0.06 0.42", "quadrupole_coupling_eQVzz/h_MHz": {"HSE06": 9.25, "DD-PBE0": 9.1, "r²SCAN": 8.7, "PBEsol": 8.17}, "η_in_HSE06": 0.72}, {"nucleus": "¹⁷O", "count": 1, "place_Å": "2.76 -0.05 1.78", "from_the_nearest_atom_with_the_most_spin_Å": 2.16, "neighbours": "3 Zr at 2.11 to 2.17 Å and 1 O at 2.16 Å", "spin_on_each_atom": {"HSE06": 0.422, "DD-PBE0": 0.423, "r²SCAN": 0.422, "PBEsol": 0.409}, "spin_in_its_sphere_in_HSE06": {"s": 0.011, "p": 0.364}, "isotropic_a_MHz": {"HSE06": -69.2, "DD-PBE0": -64.6, "r²SCAN": -86.9, "PBEsol": -47.7}, "core's_part_of_a_in_HSE06_MHz": 59.6, "axial_b_MHz": {"HSE06": -69.5, "DD-PBE0": -69.4, "r²SCAN": -69.1, "PBEsol": -64.6}, "principal_values_in_HSE06_MHz": [-208, 0.39, 0.19], "axis_of_b_in_HSE06": "0.76 -0.22 0.61", "quadrupole_coupling_eQVzz/h_MHz": {"HSE06": -5.9, "DD-PBE0": -5.91, "r²SCAN": -5.79, "PBEsol": -5.44}, "η_in_HSE06": 0.22}, {"nucleus": "⁹¹Zr", "count": 1, "place_Å": "1.07 -0.97 2.63", "from_the_nearest_atom_with_the_most_spin_Å": 2.17, "neighbours": "7 O at 2.04 to 2.33 Å", "spin_on_each_atom": {"HSE06": -0.019, "DD-PBE0": -0.017, "r²SCAN": -0.016, "PBEsol": -0.012}, "spin_in_its_sphere_in_HSE06": {"s": -0.003, "p": -0.001, "d": -0.014}, "isotropic_a_MHz": {"HSE06": 13.5, "DD-PBE0": 12.5, "r²SCAN": 11.1, "PBEsol": 8.94}, "axial_b_MHz": {"HSE06": -0.74, "DD-PBE0": -0.74, "r²SCAN": -0.76, "PBEsol": -0.86}, "principal_values_in_HSE06_MHz": [14.5, 14.0, 12.0], "axis_of_b_in_HSE06": "0.18 0.37 0.91", "quadrupole_coupling_eQVzz/h_MHz": {"HSE06": -37.0, "DD-PBE0": -36.8, "r²SCAN": -36.0, "PBEsol": -36.2}, "η_in_HSE06": 0.48}, {"nucleus": "⁹¹Zr", "count": 1, "place_Å": "3.71 -1.37 0.35", "from_the_nearest_atom_with_the_most_spin_Å": 3.17, "neighbours": "7 O at 2.08 to 2.22 Å", "spin_on_each_atom": {"HSE06": -0.005, "DD-PBE0": -0.005, "r²SCAN": -0.005, "PBEsol": -0.004}, "spin_in_its_sphere_in_HSE06": {"s": -0.001, "d": -0.004}, "isotropic_a_MHz": {"HSE06": 5.45, "DD-PBE0": 4.92, "r²SCAN": 5.13, "PBEsol": 4.83}, "axial_b_MHz": {"HSE06": 0.25, "DD-PBE0": 0.23, "r²SCAN": 0.27, "PBEsol": 0.23}, "principal_values_in_HSE06_MHz": [5.94, 5.39, 5.02], "axis_of_b_in_HSE06": "-0.24 0.79 0.56", "quadrupole_coupling_eQVzz/h_MHz": {"HSE06": -24.7, "DD-PBE0": -24.8, "r²SCAN": -24.9, "PBEsol": -24.8}, "η_in_HSE06": 0.65}, {"nucleus": "⁹¹Zr", "count": 1, "place_Å": "3.31 1.65 2.97", "from_the_nearest_atom_with_the_most_spin_Å": 3.68, "neighbours": "7 O at 2.04 to 2.32 Å", "spin_on_each_atom": {"HSE06": -0.001, "DD-PBE0": -0.001, "r²SCAN": -0.001, "PBEsol": 0.001}, "spin_in_its_sphere_in_HSE06": {"s": -0.001, "d": -0.001}, "isotropic_a_MHz": {"HSE06": 2.4, "DD-PBE0": 2.44, "r²SCAN": 3.41, "PBEsol": 3.6}, "axial_b_MHz": {"HSE06": -1.1, "DD-PBE0": -1.13, "r²SCAN": -1.14, "PBEsol": -1.19}, "principal_values_in_HSE06_MHz": [3.71, 3.3, 0.19], "axis_of_b_in_HSE06": "-0.11 0.88 0.47", "quadrupole_coupling_eQVzz/h_MHz": {"HSE06": -30.1, "DD-PBE0": -30.1, "r²SCAN": -29.8, "PBEsol": -30.0}, "η_in_HSE06": 0.31}, {"nucleus": "⁹¹Zr", "count": 1, "place_Å": "5.79 1.21 5.18", "from_the_nearest_atom_with_the_most_spin_Å": 6.73, "neighbours": "7 O at 2.04 to 2.29 Å", "spin_on_each_atom": {"HSE06": 0.0, "DD-PBE0": 0.0, "r²SCAN": 0.0, "PBEsol": 0.001}, "isotropic_a_MHz": {"HSE06": -1.09, "DD-PBE0": -1.16, "r²SCAN": -1.36, "PBEsol": -1.61}, "axial_b_MHz": {"HSE06": -0.23, "DD-PBE0": -0.24, "r²SCAN": -0.3, "PBEsol": -0.38}, "principal_values_in_HSE06_MHz": [-1.55, -0.88, -0.86], "axis_of_b_in_HSE06": "0.56 0.16 0.81", "quadrupole_coupling_eQVzz/h_MHz": {"HSE06": -24.6, "DD-PBE0": -24.5, "r²SCAN": -24.2, "PBEsol": -24.0}, "η_in_HSE06": 0.11}], "agreement_between_methods": {"about": "Each is against HSE06. The overlap is 1 − Σ|s − s′|/Σ(|s| + |s′|) over all atoms, and is 1 where their spins are the same. The counts and the mean are over the shells above that have a principal value of 5 MHz or more in HSE06, and the mean is of the changes' sizes, in the principal value whose axis lies nearest to that of HSE06's largest. DD-PBE0 has nearly HSE06's share of exact exchange in this host, so their agreement is little test.", "DD-PBE0": {"overlap_of_the_atoms'_spins": 0.99, "shells_with_the_same_sign_of_a": "5 of 5", "same_strongest_shell": true, "mean_change_in_the_largest_principal_value_percent": 6}, "r²SCAN": {"overlap_of_the_atoms'_spins": 0.97, "shells_with_the_same_sign_of_a": "5 of 5", "same_strongest_shell": true, "mean_change_in_the_largest_principal_value_percent": 7}, "PBEsol": {"overlap_of_the_atoms'_spins": 0.92, "shells_with_the_same_sign_of_a": "5 of 5", "same_strongest_shell": true, "mean_change_in_the_largest_principal_value_percent": 18}}, "host_crystal": {"space_group": "P2_1/c", "primitive_cell_Å": ["5.1534 0.0000 -0.0098", "0.0000 5.2249 0.0000", "-0.8617 0.0000 5.2606"], "supercell_matrix": [[-1, -2, -1], [1, -2, 1], [-2, 1, 1]], "nearest_image_Å": 12.5}, "run_times": ["a rough start in PBEsol or PBEsol+U, an HSE06 relaxation, and the couplings in HSE06 and then in the three other methods, in VASP (144 atoms): 7,614 s on 16 vCPUs (Intel Xeon)."]}